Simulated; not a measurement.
{"formula": "Er3CrS6", "space_group": "Pnnm", "property": "magnetic ordering temperature, exchange couplings and magnons", "method": {"name": "r²SCAN fit to collinear orders' energies, with a classical Monte Carlo", "program": "Our DFT code and UppASD 6.0.2", "known_error": "On insulators in our tests, it came within a quarter of the measured ordering temperature for 8 of 17, and was mostly too high."}, "notes": ["These values belong to the calculated collinear order, which may well not be the real one, and another order would have others.", "The couplings are from the energies of collinear orders, with the relaxed crystal held. 9 runs were made, in cells of up to 80 atoms. The k-meshes have 16 to 28 points.", "The Curie–Weiss temperature is much rougher than an ordering temperature, and can have the wrong sign where couplings compete.", "A coupling's neighbours are the number of such pairs that an atom of its first site has, on average.", "With the same couplings, quantum spins S would have mean-field and Curie–Weiss temperatures (S + 1)/S times as large as these classical ones.", "For Cr, Mn, Fe and Ni, r²SCAN's couplings are about 1.2 to 2.2 times too strong (judging by Alaei et al., arXiv:2504.15764). Classical spins order too low, which partly hides that in the temperature.", "An element's sites are numbered as they come in the structure.", "The remaining notes are on the crystal's structure and ground state.", "Er is calculated as trivalent, with its 4f electrons held in the core, so their moment and levels are left out. Its PAW file is pslibrary's, regenerated with an added f projector that was set by agreement with VASP.", "r²SCAN can choose the wrong magnetic order, or give one to a crystal that really has none."], "caution": "Some of these results are doubtful; see the notes after them.", "values": {"curie_temperature_without_4f_moments_K": 40, "mean_field_temperature_without_4f_moments_K": 102, "curie_weiss_temperature_without_4f_moments_K": 98, "model_keeps_the_order": true, "magnon_bandwidth_meV": 35, "spin_wave_stiffness_meV_Å2": 34, "exchange_stiffness_pJ_per_m": 0.21, "mean_spins_with_what_they_induce_μB": {"Cr1": 3.0, "Cr2": 3.0}, "chief_couplings": [{"pair": "Cr1–Cr1", "distance_Å": 3.73, "neighbours": 2, "J_meV": 12.5}, {"pair": "Cr2–Cr2", "distance_Å": 3.73, "neighbours": 2, "J_meV": 9.5}, {"pair": "Cr1–Cr2", "distance_Å": 6.85, "neighbours": 4, "J_meV": 0.7}, {"pair": "Cr1–Cr2", "distance_Å": 7.93, "neighbours": 2, "J_meV": 0.22}]}, "structure": {"cell": {"a": 13.188, "b": 15.859, "c": 3.729}, "sites": [["Er", "4g", 0.2441, 0.0993, 0], ["Er", "4g", 0.3175, 0.8526, 0], ["Er", "4g", 0.4518, 0.2785, 0], ["Cr", "2a", 0, 0, 0], ["Cr", "2c", 0, 0.5, 0], ["S", "4g", 0.1049, 0.2474, 0], ["S", "4g", 0.119, 0.8902, 0], ["S", "4g", 0.1815, 0.4799, 0], ["S", "4g", 0.1879, 0.7103, 0], ["S", "4g", 0.4162, 0.576, 0], ["S", "4g", 0.4792, 0.0984, 0]], "relaxed_in": "r²SCAN", "starting_structure": "a measured one from the Crystallography Open Database"}, "ground_state": {"method": "r²SCAN", "program": "our DFT code", "energy_above_hull_meV_per_atom": 8, "magnetic_order_without_4f_moments": "ferromagnetic", "kind_of_order_is_decided_in_this_method": false}, "notes_on_the_results": {"notes": ["They are fitted to E = −Σ J e·e over pairs of unit vectors, so a positive J favours parallel spins. There are 4 couplings, out to 7.9 Å, which take in those of longer bonds. The fit has no separate term for 2 bonds within that reach, the shortest at 7.46 Å, so their couplings are either missing or taken in by others. The model lacks a coupling between spins two steps apart along a row of neighbours, at 7.5 Å, which no order in a merely doubled cell can show. The fit misses the energies by 0.03 meV per spin, where those energies span 24 meV per spin. The 4f spins of Er are left out, since those electrons are held in the core. So these results are for the other spins alone. In the real crystal the 4f spins couple to those, which can change the order, its temperature and its magnons, most where the other spins' own couplings are weak.", "All of one atom's couplings add up to: Cr1 +28.3, Cr2 +22.4 meV.", "In the model this order is stable against every small turn, so no spiral, canting or other order lies lower. But the coupling that the model lacks, two steps along a row, can turn such an order into a spiral, and usually lowers the ordering temperature. So a spiral isn't ruled out for the crystal.", "In one direction its order has next to no stiffness, since its layers or chains are hardly coupled or since couplings cancel, and a lone layer or chain of such spins never quite orders. So the Monte Carlo's figure is only an estimate: the temperature at which the order spreads across the finite sample that was simulated, or across one of its layers. Whether and where the real crystal orders would depend on its anisotropy and on quantum fluctuations, which are left out.", "The magnons are from linear spin-wave theory without anisotropy. Their stiffness is the geometric mean of three principal values that run from 9.1 to 110 meV Å².", "The remaining notes are on the crystal's structure and ground state.", "The magnetic order is undecided, since the lowest states are too close to rank with confidence.", "The gap depends on the order: in r²SCAN and on the same k-points, another state, with opposed spins and no net moment, has a gap that is 0.09 eV wider.", "Without a U, the gap in r²SCAN of a compound with moments on an open d shell can be several times too narrow."]}, "run_times": {"this_property": ["Our DFT code, r²SCAN single point, 9 runs (spin-polarised): from 22 s (40 atoms, 28 k-points) to 80 s (80 atoms, 16 k-points) on 16 vCPUs (AMD EPYC), summing to 7.4 min.", "UppASD, classical Heisenberg Monte Carlo temperature scan with the model's ground state and spin waves (4 spins and 16 couplings per cell, supercells of some thousands of spins): 25 s on 16 vCPUs (AMD EPYC).", "Together these used 2.1 vCPU-hours."]}}